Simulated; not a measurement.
{"formula": "Ta5Nb6Au", "space_group": "Immm", "property": "Bader charges", "method": {"name": "r²SCAN, with Bader's analysis of the density", "program": "our DFT code", "known_error": "In our tests on over 100 crystals, our DFT code's and VASP's mean charges of an element differed by 0.01 e in the median, and by about 0.3 e at most, in perchlorates, where our DFT code's match a calculation with all the electrons."}, "notes": ["Sites are numbered by element in the order of the structure's list, and are given only where an element's atoms differ by 0.05 e or more.", "A Bader charge is not an oxidation state: in a salt it's usually smaller, and in an alloy it also counts how the atoms share the space.", "Our own script averages the atoms' charges, and gives any maximum of the density on a bond between two like atoms of a non-metal or metalloid to those atoms.", "Electrons between the atoms, as in an electride, count as an atom's unless the density has a maximum there.", "The values leave out spin–orbit coupling."], "values": {"mean_charges_e": {"Ta": -0.05, "Nb": 0.3, "Au": -1.56}, "charges_of_unlike_sites_e": {"Ta1": -0.07, "Ta2": -0.09, "Ta3": 0.01, "Nb1": 0.35, "Nb2": 0.27}, "mean_basin_volumes_Å3": {"Ta": 18.4, "Nb": 16.6, "Au": 22.9}}, "structure": {"cell": {"a": 4.731, "b": 6.587, "c": 13.793}, "sites": [["Ta", "2a", 0, 0, 0], ["Ta", "4i", 0, 0, 0.3333], ["Ta", "4j", 0.5, 0, 0.1661], ["Nb", "4h", 0, 0.2561, 0.5], ["Nb", "8l", 0, 0.2456, 0.1692], ["Au", "2d", 0.5, 0, 0.5]], "relaxed_in": "r²SCAN", "starting_structure": "a calculated one from the Alexandria database"}, "ground_state": {"method": "r²SCAN", "program": "our DFT code", "energy_above_hull_meV_per_atom": 31, "magnetic_order": "none"}, "run_times": {"this_property": ["Our DFT code, r²SCAN single point with Bader charges (12 atoms, 432 k-points): 21 s on 16 vCPUs (AMD EPYC)."]}}